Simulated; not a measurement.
{"formula": "KUBS4", "space_group": "P2_1/m", "property": "magnetic ground state among collinear orders", "method": {"name": "r²SCAN", "program": "dft", "known_error": "On compounds of Ce, Yb and the actinides in our tests, it told rightly whether a magnet has a net moment or is an antiferromagnet in 29 of 41, and gave moments to 30 of 43 that have no magnetic order. Its competing phases and elements may have used any of our builds. Put on one zero, their energies agreed within 0.13 meV per atom in nine of ten, but about one magnetic run in fifty ended in another state."}, "notes": ["The moments are spins alone, and a site's is that within a sphere whose radius is about 0.4 of its atom's shortest bond.", "The values with spin–orbit coupling rest on a further run, with no atom moved and the spins started along c. All the others leave it out. A small change in an actinide's spin doesn't show that the coupling matters little.", "A partly filled 5f shell has several states in r²SCAN, and a calculation can end in one that is up to 0.1 eV per atom above the lowest, with another gap and another ranking of the magnetic orders.", "The moments on uranium are the spins alone, without the orbital moment, which opposes the spin and is usually as large or larger. The real moments on uranium, and their order, may be quite different, or they may vanish.", "r²SCAN puts the filled 5f levels of uranium too high and the empty ones too low, so the real gap may be much wider than r²SCAN's."], "caution": "Some of these results are doubtful; see the notes after them.", "values": {"magnetic_order": "ferromagnetic", "kind_of_order_is_decided_in_this_method": false, "net_moment_μB_per_formula_unit": 2.0, "magnetisation_T": 0.15, "site_moments_μB": {"U": 1.92}, "with_spin_orbit": {"sizes_of_spin_moments_μB": {"U": 1.82}, "net_spin_moment_μB_per_formula_unit": 1.91}, "without_it_on_the_same_k_points": {"sizes_of_spin_moments_μB": {"U": 1.92}, "net_spin_moment_μB_per_formula_unit": 2.0}, "list_of_orders": [{"order": "parallel spins", "energy_meV_per_magnetic_atom": 0}, {"order": "spins opposed in none of the U–U pairs at 4.21 Å, none at 4.75 Å, none at 6.08 Å, none at 6.30 Å and all at 8.02 Å", "energy_meV_per_magnetic_atom": 0.2}, {"order": "spins opposed in 1/4 of the U–U pairs at 4.21 Å, 1/4 at 4.75 Å, half at 6.08 Å, half at 6.30 Å and 1/4 at 8.02 Å", "energy_meV_per_magnetic_atom": 3.4}, {"order": "spins opposed in none of the U–U pairs at 4.21 Å, all at 4.75 Å, all at 6.08 Å, none at 6.30 Å and none at 8.02 Å", "energy_meV_per_magnetic_atom": 3.7}, {"order": "spins opposed in half of the U–U pairs at 4.21 Å, half at 4.75 Å, none at 6.08 Å, all at 6.30 Å and half at 8.02 Å", "energy_meV_per_magnetic_atom": 5.9}]}, "structure": {"cell": {"a": 6.082, "b": 6.296, "c": 8.668, "beta": 108.2}, "sites": [["K", "2e", 0.2276, 0.25, 0.437], ["U", "2e", 0.2581, 0.25, 0.9454], ["B", "2e", 0.708, 0.25, 0.8244], ["S", "2e", 0.8899, 0.25, 0.0562], ["S", "2e", 0.8931, 0.25, 0.679], ["S", "4f", 0.4936, 0.506, 0.2146]], "relaxed_in": "r²SCAN", "starting_structure": "a calculated one from the Alexandria database"}, "ground_state": {"method": "r²SCAN", "program": "dft", "energy_above_hull_meV_per_atom": 4}, "notes_on_the_results": {"notes": ["By their coarse meshes of k-points, the list's energies can be several meV off.", "The magnetic order is undecided, since the lowest states are too close to rank with confidence. One of them has opposed spins and no net moment, and the values are for another. The pairs that S bridges at over 140° are U–S–U at 6.30 Å (148°).", "This is the lowest state found from 12 collinear starts. The list's distances and energies, per U, are from rougher runs with fewer k-points, on the structure relaxed from parallel spins. With the full k-points, and relaxed only where that promised a gain, the best other state lies 0.2 meV per U higher. In the rougher runs, an opposed order at +3.8 meV per U has a gap in r²SCAN that is 0.22 eV wider than parallel spins'. The list leaves out further states, from +3.8 up."]}}